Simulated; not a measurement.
{"formula": "Sr2Pb", "space_group": "Pnma", "property": "Seebeck coefficient against doping and temperature", "of": {"carriers": "holes"}, "method": {"name": "Boltzmann equation at a constant relaxation time, on r²SCAN's bands with spin–orbit coupling", "program": "The DFT code and BoltzTraP2 26.3.1", "known_error": "In our tests on 18 doped crystals with gaps under 1 eV in r²SCAN, it missed 76 measured coefficients by 24 μV/K in the median, and nine in ten by under 100. Our checks add no k-points between the lines that a note describes, so a value can occasionally be off by several times what they show, above all where many bands cross near an edge, as in a supercell."}, "notes": ["The undoped values hang on the gap, and the coefficient above all on the assumption that electrons and holes have the same relaxation time. At 300 K they hold only for a perfect crystal, since a real one's defects can outnumber so few carriers.", "Each mass is that of one parabolic band with as many holes and the same conductivity or Seebeck coefficient. Those are of the holes alone, and count the undoped crystal's own among them.", "While one sign of carrier conducts, the coefficient depends on how the relaxation time changes with energy, and not on its length. The second set of values has scattering in proportion to the density of states, which in doped crystals missed measurements by more, nearly always falling short, and sometimes had the wrong sign.", "The highest power factor is sought among the dopings of 10¹⁷ to 10²¹ per cm³ that give the coefficient the carriers' own sign, and leave the Fermi level within 0.5 eV of the gap.", "Doping only moves the Fermi level in the static crystal's bands, which is crude at 10²¹ per cm³. Phonon drag and polarons are left out, and whether the crystal can be so doped or so heated isn't calculated.", "The remaining notes are on the crystal's structure and ground state.", "The ground state's two gaps alone don't show whether spin–orbit coupling has inverted the bands.", "Without spin–orbit coupling, the gap in r²SCAN of a compound of Pb, Bi or Po can be far wider than the real one, as it is in PbTe and Bi₂Te₃.", "With spin–orbit coupling a gap in r²SCAN is usually too narrow, unless the bands are inverted, so it needn't be nearer the real one than the gap without."], "caution": "Some of these results are doubtful; see the notes after them.", "structure": {"cell": {"a": 8.518, "b": 5.429, "c": 10.152}, "sites": [["Sr", "4c", 0.0198, 0.25, 0.1797], ["Sr", "4c", 0.1548, 0.25, 0.575], ["Pb", "4c", 0.2517, 0.25, 0.895]], "relaxed_in": "r²SCAN", "starting_structure": "a measured one from the Crystallography Open Database"}, "values": {"net_doping_per_cm3": [1e+18, 1e+19, 1e+20, 1e+21], "seebeck_coefficient_microvolt_per_K": {"300 K": [390, 213, 90, 23], "600 K": [-61, 297, 168, 56], "900 K": [-186, -78, 203, 89]}, "seebeck_coefficient_with_scattering_by_density_of_states_microvolt_per_K": {"300 K": [269, 99, 0, -46], "600 K": [-207, null, 53, -42], "900 K": [-147, -145, null, -24]}, "seebeck_coefficient_by_axis_microvolt_per_K": {"a": {"300 K": [388, 210, 83, -18], "600 K": [184, 309, 148, -2], "900 K": [0, 112, 189, 28]}, "b": {"300 K": [393, 226, 130, 74], "600 K": [-308, 251, 239, 121], "900 K": [-281, -223, 234, 150]}, "c": {"300 K": [423, 252, 109, 77], "600 K": [null, 250, 226, 127], "900 K": [-314, -256, 227, 163]}}, "conductivity_over_relaxation_time_1e18_per_ohm_m_s": {"300 K": [0.095, 0.83, 4.8, 15], "600 K": [0.19, 0.45, 3.3, 13], "900 K": [1.1, 0.93, 2.2, 11]}, "conductivity_over_relaxation_time_by_axis_1e18_per_ohm_m_s": {"a": {"300 K": [0.25, 2.1, 12, 24], "600 K": [0.29, 1.1, 7.6, 21], "900 K": [1.2, 1.3, 4.6, 17]}, "b": {"300 K": [0.029, 0.25, 1.7, 14], "600 K": [0.2, 0.2, 1.5, 13], "900 K": [1.4, 1.1, 1.5, 11]}, "c": {"300 K": [0.012, 0.11, 0.86, 5.7], "600 K": [null, 0.091, 0.69, 5.2], "900 K": [0.65, 0.49, 0.64, 4.8]}}, "undoped_seebeck_coefficient_microvolt_per_K": {"300 K": null, "600 K": -189, "900 K": -196}, "undoped_seebeck_coefficient_with_scattering_by_density_of_states_microvolt_per_K": {"300 K": -420, "600 K": -208, "900 K": -146}, "undoped_seebeck_coefficient_by_axis_microvolt_per_K": {"a": {"300 K": null, "600 K": 52, "900 K": -13}, "b": {"300 K": -505, "600 K": -356, "900 K": -285}, "c": {"300 K": null, "600 K": null, "900 K": -318}}, "undoped_conductivity_over_relaxation_time_1e18_per_ohm_m_s": {"300 K": null, "600 K": 0.22, "900 K": 1.1}, "undoped_conductivity_over_relaxation_time_by_axis_1e18_per_ohm_m_s": {"a": {"300 K": null, "600 K": 0.27, "900 K": 1.2}, "b": {"300 K": 0.0045, "600 K": 0.27, "900 K": 1.4}, "c": {"300 K": null, "600 K": null, "900 K": 0.67}}, "undoped_carriers_of_each_sign_per_cm3": {"300 K": 1.4e+16, "600 K": 1.2e+18, "900 K": 1e+19}, "fermi_level_below_the_valence_band_top_eV": {"300 K": [-0.05, 0.02, 0.11, 0.28], "600 K": [-0.16, -0.07, 0.06, 0.25], "900 K": [-0.19, -0.16, -0.01, 0.21]}, "conductivity_mass_in_electron_masses": {"300 K": [0.3, 0.34, 0.59, 1.9], "600 K": [0.64, 0.66, 0.86, 2.2], "900 K": [1.2, 1.2, 1.3, 2.6]}, "seebeck_mass_in_electron_masses": {"300 K": [0.45, 0.5, 0.69, 0.78], "600 K": [0.69, 0.7, 0.78, 0.94], "900 K": [0.88, 0.88, 0.92, 1.1]}, "highest_power_factor_over_relaxation_time_1e10_W_per_m_K2_s": {"300 K": 4.4, "600 K": 9.2, "900 K": 12}, "doping_at_that_power_factor_per_cm3": {"300 K": 4e+19, "600 K": 1e+20, "900 K": 3e+20}, "seebeck_coefficient_at_that_power_factor_microvolt_per_K": {"300 K": 136, "600 K": 163, "900 K": 156}, "gap_of_these_bands_eV": 0.26}, "ground_state": {"method": "r²SCAN", "program": "dft", "energy_above_hull_meV_per_atom": 0, "magnetic_order": "none"}, "notes_on_the_results": {"notes": ["The undoped crystal's own electrons and holes change the coefficient by 10 μV/K or more up to 10¹⁹ per cm³ at 600 K and up to 10²⁰ at 900 K, and the second set's often at heavier doping and lower temperature too. Those values, of which some even have their sign reversed, hang on the gap, and on giving electrons and holes the same relaxation time. r²SCAN usually makes a gap too narrow. HSE06 gives these bands a gap of 0.12 eV.", "The bands have a gap of 0.26 eV, against a gap of 0.39 eV without spin–orbit coupling.", "Within 0.3 eV of their top, the valence bands have maxima at Γ (one valley).", "The sums count the calculated bands' states within 1.2 eV of the band edges, with BoltzTraP2's limit on the Fermi function's argument (fd._FD_XMAX) set to 60. For the second set, our script finds the mean squared velocity at each energy in bins of 0.005 meV, on up to eight randomly shifted k-meshes.", "BoltzTraP2 interpolated the bands from 490 k-points that symmetry leaves distinct, and misses further points near the edges by about 2 meV. The crystal's lattice planes lie up to 10.2 Å apart, so each k-point near a band edge was put on a line of 12 across the zone, at right angles to those planes. As a check, the sums were repeated with lines of half as many, and with a Fourier series that is smoother from one line to the next, and on a coarser mesh of the interpolated bands, each time with other random shifts. That changes the given tables of Seebeck coefficients and conductivities by 4% or less, with a coefficient's size taken as at least 86 μV/K and at most 500. Any that it changes by over 5%, or doesn't give, is null, as is an axis's coefficient wherever its conductivity is. So is any mass or power factor that rests on one, or itself changes by over 10%, or whose best doping isn't settled.", "The values without an axis are for grains of all orientations side by side. It can conduct under 5% as well along c as it does at best, so the coefficient there is of little use, and a few carriers of the other sign can set it."]}, "run_times": {"this_property": ["r²SCAN+SOC single point with band energies, 4 runs (12 atoms, 54 k-points): from 19 s (bands at 40 k-points) to 42 s (bands at 69 k-points) on 16 vCPUs (AMD EPYC), summing to 1.9 min.", "r²SCAN+SOC single point with band energies, 2 runs (12 atoms, 54 k-points): 3.2 min (bands at 177 k-points) and 3.4 min (bands at 176 k-points) on 16 vCPUs (Intel Xeon).", "BoltzTraP2, band interpolation and Boltzmann transport, 4 runs (12 atoms, 16 bands): from 15 s to 35 s (both of those: 490 irreducible k-points) on 4 vCPUs (AMD EPYC), summing to 94 s.", "BoltzTraP2, band interpolation and search for valleys (12 atoms, 16 bands, 143 irreducible k-points): 4 s on 4 vCPUs (Intel Xeon).", "Together these used 2.4 vCPU-hours."]}}